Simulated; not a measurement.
{"formula": "HfO2", "space_group": "Pbcn", "property": "effective masses", "method": {"name": "r²SCAN without spin–orbit coupling or phonons, as the bare bands' conductivity masses, averaged over each edge's carriers at 300 K", "program": "The DFT code and BoltzTraP2 26.3.1", "known_error": "We have no test on bands as narrow as its holes', whose masses depend strongly on the functional, and whose real carriers often hop as small polarons, while in our tests the electrons' masses of 12 semiconductors were 8% off HSE06's."}, "notes": ["A carrier's mass is the harmonic mean over directions.", "The distance to the next band is the least at one k-point, among the states within 0.1 eV of the edge.", "Coordinates of k are in the reciprocal axes of the conventional cell.", "The remaining notes are on the crystal's structure and ground state.", "The gap in r²SCAN is typically 20 to 30% too narrow, by our tests."], "structure": {"cell": {"a": 4.831, "b": 5.814, "c": 15.994}, "sites": [["Hf", "4c", 0, 0.0237, 0.25], ["Hf", "8d", 0.0023, 0.3488, 0.0842], ["O", "8d", 0.2055, 0.3708, 0.5301], ["O", "8d", 0.2133, 0.0737, 0.3622], ["O", "8d", 0.2213, 0.3102, 0.1958]], "relaxed_in": "r²SCAN", "starting_structure": "a calculated one from the Materials Project"}, "values": {"electron_mass_mₑ": 0.97, "electron_masses_by_direction_mₑ": {"along c": 0.7, "along a": 1.1, "along b": 1.2}, "electron_density_of_states_mass_mₑ": 1.5, "effective_density_of_conduction_states_at_300_K_per_cm3": 4.7e+19, "conduction_bottom_at": "zone-boundary point k = (0, 0, 0.5)", "distance_to_the_next_conduction_band_eV": 0.0, "hole_mass_mₑ": 3.3, "hole_masses_by_direction_mₑ": {"along b": 2.0, "along a": 3.6, "along c": 7.9}, "hole_density_of_states_mass_mₑ": 3.4, "effective_density_of_valence_states_at_300_K_per_cm3": 1.5e+20, "valence_top_at": "Γ", "distance_to_the_next_valence_band_eV": 0.0}, "ground_state": {"method": "r²SCAN", "program": "dft", "energy_above_hull_meV_per_atom": 42, "magnetic_order": "none"}, "notes_on_the_results": {"notes": ["Two bands meet at the conduction bottom, to within 5 meV.", "The remaining notes are on the crystal's structure and ground state.", "The crystal lies 42 meV per atom above another structure of this formula, a measured one (COD 1528988) in space group P2_1/c."]}, "run_times": {"this_property": ["r²SCAN single point with band energies, 6 runs (36 atoms, 24 k-points): from 15 s (bands at 33 k-points) to 3.6 min (bands at 320 k-points) on 16 vCPUs, summing to 13 min.", "r²SCAN single point with band energies (36 atoms, 24 k-points, bands at 1 k-point): 42 s on 4 vCPUs (Intel Xeon).", "BoltzTraP2, band interpolation and Boltzmann transport (36 atoms, 15 bands, 459 irreducible k-points): 11 s on 4 vCPUs (AMD EPYC).", "Together these used 3.5 vCPU-hours."]}}